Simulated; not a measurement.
{"material": "amorphous In₉₅Ga₅ oxide", "family": "amorphous oxide semiconductors", "design": {"base": "In", "second": "Ga", "second_percent": 5, "third": null, "third_percent": 0, "fourth": null, "fourth_percent": 0}, "nominal_atomic_percent": {"Ga": 2.0, "In": 38.0, "O": 60.0}, "method": "One cell of this glass, which learned potentials quenched from the melt and DFT then relaxed. One cell's values scatter about the glass's. Springs kept the hot anions from pairing. So fast a quench leaves more disorder than a real glass has, and the composition may really crystallise or unmix. VASP then calculated the cells in r²SCAN+rVV10 at one k-point, without spin. A cell counts as relaxed if no force is over 0.15 eV/Å. A learned potential proposes how the ions follow a strain or a field, and directions in which it slides are pinned. That can leave one cell's modulus a fifth too high. The moduli are Voigt's averages, an upper bound. Neighbours are counted within 1.32 times the cation's usual distance to its three nearest anions, and their means are over the cations. The mean bond length averages each kind of bond's median. The formation energy is from the elements' crystals and molecules, whose runs had their own cutoff and k-meshes, with no correction. The electrons' responses are plain r²SCAN's. The spectrum is of independent electrons on a finer mesh, with the empty bands raised by HSE06's shift. Tauc's line is fitted where α is 30,000 to 200,000 per cm, and no gap is given where it ends well below the cells' lowest transitions. The index is at 633 nm, from ε∞ in a finite field, with that spectrum's dispersion.", "check_against_measurements": {"summary": "Against measurements on dense films and bulk glasses of oxides and oxynitrides, this method's mean error, and its root-mean-square error in a change, were: density 1% low and 5% (45 cases); Young's modulus 18% low and 21% (29 cases); index 1% high and 3% (34 cases); dielectric constant κ 3% low and 37% (76 cases); Tauc gap 13% low and 23% (31 cases, and 1 with no value). Over amorphous materials of all sorts, they were 1% high and 2% for 50 bond lengths, and 1% high and 13% for 53 coordination numbers. No formation energy or thermal conductivity was compared.", "properties": {"density": {"bar": "met", "least_change_taken_as_resolved": "12%"}, "Young's modulus": {"bar": "missed, with an error in a change of 21% (23% among films), against a bar of 11% and 64% for predicting no change", "least_change_taken_as_resolved": "26%"}, "refractive index": {"bar": "missed, with an error in a change of 4.1% among films, against a bar of 3.5% and 19% for predicting no change", "least_change_taken_as_resolved": "7%"}, "dielectric constant κ": {"bar": "missed, with an error in a change of 37% (45% among films), against a bar of 15% and 90% for predicting no change", "least_change_taken_as_resolved": "57%"}, "mean bond length": {"bar": "missed, with an error in a change of 2.7% among films, against a bar of 2% and 22% for predicting no change", "least_change_taken_as_resolved": "4%"}, "mean coordination number": {"bar": "missed, with an error in a change of 13% (15% among films), against a bar of 10% and 69% for predicting no change", "least_change_taken_as_resolved": "17%"}}}, "atoms_in_the_cell": {"Ga": 2, "In": 38, "O": 60}, "density_g_per_cm3": 6.744, "youngs_modulus_gpa": 108.895, "mean_coordination": 5.475, "mean_bond_length_angstrom": 2.151, "formation_energy_ev_per_atom": -1.788, "bulk_modulus_gpa": 104.93, "shear_modulus_gpa": 41.029, "failures": [], "structure_from_the_learned_potential": {"cubic_cell_side_angstrom": 11.046, "positions_angstrom": {"Ga": [[4.335, 8.817, 10.869], [8.012, 4.369, 6.476]], "In": [[7.112, 5.52, 9.094], [6.499, 0.505, 10.048], [6.366, 6.346, 1.318], [8.287, 6.871, 3.84], [2.748, 10.016, 4.692], [1.942, 4.589, 5.047], [4.63, 3.968, 7.691], [1.959, 5.559, 10.029], [1.829, 1.563, 10.173], [4.836, 0.55, 1.806], [10.187, 3.79, 9.648], [2.941, 7.321, 7.643], [4.354, 3.207, 10.859], [1.878, 1.521, 2.402], [9.7, 6.568, 0.735], [5.841, 8.708, 7.998], [9.999, 4.193, 3.828], [4.67, 4.292, 3.304], [9.635, 0.674, 9.543], [10.892, 9.649, 2.707], [7.638, 9.813, 1.501], [3.677, 0.489, 7.805], [5.138, 6.952, 4.8], [8.656, 8.673, 9.375], [1.105, 9.093, 10.616], [7.401, 3.428, 0.877], [4.056, 1.819, 5.103], [5.922, 9.854, 4.575], [10.719, 6.357, 7.936], [9.955, 1.6, 1.58], [0.663, 9.721, 7.636], [8.918, 9.387, 5.881], [0.35, 1.327, 5.584], [0.576, 7.455, 4.987], [1.345, 4.624, 1.796], [6.994, 1.078, 7.019], [3.054, 7.618, 2.274], [7.441, 1.64, 3.983]], "O": [[8.894, 4.696, 8.158], [0.652, 5.607, 3.699], [2.337, 0.976, 6.139], [2.036, 10.726, 8.982], [10.367, 8.054, 6.82], [0.076, 1.981, 9.093], [10.688, 8.491, 0.978], [7.86, 7.807, 1.753], [7.561, 11.038, 5.326], [6.066, 1.828, 0.516], [7.126, 8.199, 4.998], [0.78, 0.23, 3.794], [4.722, 7.41, 0.941], [2.698, 3.432, 3.128], [5.511, 2.389, 3.657], [3.796, 3.912, 5.643], [9.603, 6.924, 9.684], [3.315, 1.464, 0.781], [0.198, 3.317, 5.345], [3.474, 0.515, 3.416], [8.467, 2.818, 2.669], [1.985, 8.889, 6.29], [7.784, 5.332, 0.108], [5.167, 2.039, 6.897], [5.587, 10.834, 8.363], [3.529, 2.209, 9.063], [6.805, 7.555, 9.481], [1.574, 8.602, 3.489], [9.166, 5.591, 2.498], [4.054, 8.597, 9.099], [6.412, 5.118, 7.039], [5.588, 10.119, 0.387], [10.886, 4.916, 0.248], [9.202, 10.904, 2.432], [6.317, 5.851, 3.479], [4.727, 7.669, 6.617], [1.467, 6.194, 6.378], [1.325, 7.602, 9.061], [3.52, 6.036, 3.776], [4.523, 10.702, 5.814], [0.663, 4.739, 8.614], [4.361, 8.713, 3.751], [7.898, 1.443, 8.769], [9.045, 2.427, 10.943], [7.806, 9.463, 7.644], [0.192, 2.926, 2.486], [5.435, 4.355, 1.333], [6.501, 10.943, 2.873], [3.537, 5.542, 8.612], [2.783, 9.271, 0.761], [9.854, 8.427, 4.174], [10.509, 9.823, 9.36], [8.214, 10.39, 10.618], [10.338, 10.917, 6.556], [8.967, 5.4, 5.281], [2.313, 3.722, 0.016], [7.978, 2.641, 5.815], [2.025, 6.393, 0.936], [0.627, 0.63, 0.75], [5.811, 3.911, 9.518]]}}, "structure_relaxed_by_dft": {"cubic_cell_side_angstrom": 11.038, "positions_angstrom": {"Ga": [[4.334, 8.811, 10.86], [8.01, 4.371, 6.459]], "In": [[7.097, 5.523, 9.081], [6.503, 0.531, 10.04], [6.364, 6.339, 1.306], [8.281, 6.871, 3.826], [2.755, 10.003, 4.694], [1.946, 4.597, 5.038], [4.62, 3.954, 7.689], [1.949, 5.56, 10.02], [1.831, 1.557, 10.166], [4.82, 0.533, 1.799], [10.173, 3.785, 9.649], [2.936, 7.315, 7.632], [4.357, 3.204, 10.852], [1.87, 1.524, 2.405], [9.695, 6.56, 0.732], [5.84, 8.716, 7.995], [9.989, 4.187, 3.819], [4.674, 4.287, 3.304], [9.639, 0.669, 9.536], [10.881, 9.656, 2.702], [7.622, 9.808, 1.497], [3.679, 0.476, 7.804], [5.145, 6.934, 4.812], [8.649, 8.672, 9.387], [1.101, 9.099, 10.622], [7.404, 3.43, 0.889], [4.051, 1.822, 5.099], [5.929, 9.837, 4.576], [10.699, 6.339, 7.916], [9.944, 1.59, 1.583], [0.666, 9.691, 7.641], [8.912, 9.37, 5.881], [0.34, 1.332, 5.609], [0.567, 7.448, 4.975], [1.35, 4.628, 1.794], [7.0, 1.08, 7.007], [3.052, 7.619, 2.286], [7.44, 1.621, 3.968]], "O": [[8.887, 4.702, 8.147], [0.645, 5.609, 3.687], [2.333, 0.959, 6.133], [2.034, 10.72, 8.984], [10.356, 8.046, 6.806], [0.083, 1.982, 9.088], [10.674, 8.481, 0.982], [7.85, 7.804, 1.76], [7.571, 11.02, 5.322], [6.064, 1.831, 0.534], [7.128, 8.181, 5.015], [0.745, 0.255, 3.791], [4.72, 7.41, 0.953], [2.703, 3.428, 3.131], [5.513, 2.386, 3.657], [3.792, 3.911, 5.647], [9.598, 6.917, 9.673], [3.301, 1.458, 0.779], [0.208, 3.316, 5.324], [3.461, 0.51, 3.414], [8.466, 2.813, 2.671], [1.986, 8.877, 6.282], [7.785, 5.325, 0.094], [5.173, 2.041, 6.887], [5.593, 10.832, 8.364], [3.536, 2.205, 9.053], [6.792, 7.556, 9.488], [1.567, 8.611, 3.49], [9.144, 5.57, 2.484], [4.044, 8.595, 9.084], [6.396, 5.12, 7.016], [5.588, 10.118, 0.379], [10.887, 4.912, 0.247], [9.177, 10.899, 2.438], [6.318, 5.844, 3.475], [4.724, 7.674, 6.616], [1.462, 6.188, 6.372], [1.318, 7.608, 9.047], [3.514, 6.031, 3.784], [4.531, 10.69, 5.814], [0.658, 4.727, 8.608], [4.367, 8.697, 3.749], [7.911, 1.454, 8.752], [9.036, 2.42, 10.939], [7.808, 9.455, 7.647], [0.194, 2.927, 2.467], [5.428, 4.357, 1.332], [6.487, 10.934, 2.875], [3.532, 5.532, 8.604], [2.782, 9.276, 0.773], [9.839, 8.428, 4.159], [10.5, 9.812, 9.36], [8.212, 10.401, 10.617], [10.33, 10.899, 6.566], [8.981, 5.417, 5.276], [2.315, 3.723, 0.018], [7.992, 2.638, 5.788], [2.026, 6.404, 0.934], [0.613, 0.599, 0.745], [5.811, 3.905, 9.506]]}}, "run_times": ["melt and quench on the learned potential PET-MAD-S 1.6, 6 runs (100 atoms): 2,863 to 5,903 s each on 16 vCPUs (AMD EPYC, Intel Xeon).", "r²SCAN+rVV10 relaxation in VASP, 6 runs (100 atoms): 1,135 to 4,082 s each on 16 vCPUs (AMD EPYC, Intel Xeon).", "r²SCAN response to a field in VASP, 4 runs (100 atoms): 1,635 to 3,456 s each on 16 vCPUs (AMD EPYC, Intel Xeon).", "r²SCAN+rVV10 force constants in VASP, 4 runs (100 atoms): 1,401 to 1,663 s each on 16 vCPUs (AMD EPYC, Intel Xeon).", "r²SCAN+rVV10 elastic constants in VASP, 6 runs (100 atoms): 2,105 to 4,325 s each on 16 vCPUs (AMD EPYC, Intel Xeon).", "HSE06 levels in VASP, 4 runs (100 atoms): 255 to 835 s each on 16 vCPUs (AMD EPYC, Intel Xeon).", "r²SCAN optical spectrum in VASP, 4 runs (100 atoms): 1,387 to 2,645 s each on 16 vCPUs (AMD EPYC, Intel Xeon)."]}